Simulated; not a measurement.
{"formula": "KSrMnBr5", "space_group": "C2/c", "property": "refractive index and optical absorption", "method": {"name": "r²SCAN+U+rVV10 by independent particles, moved to HSE06's gap, without excitons, local fields, phonons or spin–orbit coupling", "program": "dft", "known_error": "We have no test on magnets, and in our tests on 54 other crystals with direct gaps over 1.2 eV, it missed the refractive index measured below the gap by 3% on average."}, "notes": ["In a magnet one shift for all transitions is crude, and those within an ion's own shell, which colour many such crystals, are missing.", "The onsets share the error of HSE06's gap. We have no test on such salts of divalent manganese, and in our tests on ten ionic halides without moments, to which it gave 4 to 6 eV, HSE06 was 1.1 to 2.6 eV narrower than the measured band gap.", "The remaining notes are on the crystal's structure and ground state.", "In our tests on five chlorides and bromides, the gap in r²SCAN with a U was up to 1.5 eV too narrow.", "r²SCAN+U+rVV10 can choose the wrong magnetic order, or give one to a crystal that really has none."], "caution": "The crystal's structure or ground state is in some doubt; see the notes after the results.", "values": {"refractive_index_at_long_wavelengths": 1.69, "electronic_permittivity": 2.87, "refractive_index_at_589_nm": 1.72, "refractive_index_at_589_nm_by_polarisation": {"perpendicular to the bc plane": 1.71, "along b": 1.73, "along c": 1.73}, "birefringence_at_long_wavelengths": 0.014, "birefringence_at_589_nm": 0.016, "abbe_number": 33, "onset_of_direct_absorption_at_1_per_μm_eV": 5.08, "onset_above_band_gap_eV": 0.11, "onset_of_direct_absorption_at_10_per_μm_eV": 5.87, "direct_absorption_at_589_nm_per_μm": 0, "efficiency_of_an_ideal_solar_cell_0.5_μm_thick_by_direct_absorption_percent": 0.0}, "structure": {"cell": {"a": 9.45, "b": 12.79, "c": 10.339, "beta": 112.25}, "sites": [["K", "4e", 0, 0.3571, 0.25], ["Sr", "4a", 0, 0, 0], ["Mn", "4e", 0, 0.6817, 0.25], ["Br", "4e", 0, 0.1075, 0.25], ["Br", "8f", 0.1387, 0.2075, 0.6361], ["Br", "8f", 0.1678, 0.4344, 0.9466]], "relaxed_in": "r²SCAN+U+rVV10 (U = 1.7 eV on Mn)", "starting_structure": "a calculated one from the Alexandria database"}, "ground_state": {"method": "r²SCAN+U+rVV10", "program": "dft", "energy_above_hull_meV_per_atom": 80, "magnetic_order": "ferromagnetic", "kind_of_order_is_decided_in_this_method": false}, "notes_on_the_results": {"notes": ["Every transition is moved up by 0.70 eV, which makes the least direct gap 4.96 eV, as in HSE06. That is also its band gap.", "The transition across r²SCAN+U+rVV10's least direct gap, at Γ, is allowed: its Kane energy 2|p|²/m is 2.09 eV, as a mean over polarisations. Another strong transition lies only 0.09 eV higher, and isn't counted.", "Some polarisation reaches 1 per μm at 5.01 eV, and at 5.13 eV all of them do, a spread of 0.12 eV. The first polarisation lies nearly perpendicular to the bc plane and the last along b, 90° apart.", "Up to 12 eV, the mean ε₂, smoothed by 0.1 eV, has peaks of 2.3 at 6.5 eV, 4.4 at 8.4 eV and 3.7 at 9.7 eV.", "The remaining notes are on the crystal's structure and ground state.", "The magnetic order is undecided, since the lowest states are too close to rank with confidence.", "The gap depends on the order: in r²SCAN+U+rVV10 and on the same k-points, another state, with opposed spins and no net moment, has a gap that is 0.26 eV wider."]}, "run_times": {"this_property": ["HSE06 single point with band energies (16 atoms, 12 k-points, bands at 4 k-points, spin-polarised): 96 s on 16 vCPUs (Intel Xeon).", "r²SCAN+U+rVV10 single point with independent-particle optics (16 atoms, 84 k-points, 192 bands, k·p interpolation between the k-points, spin-polarised): 51 s on 16 vCPUs (AMD EPYC).", "r²SCAN+U+rVV10 single point with independent-particle optics (16 atoms, 84 k-points, 1 k-point for the optics, 66 empty bands, spin-polarised): 79 s on 16 vCPUs (Intel Xeon).", "Together these used 60 vCPU-minutes."]}}